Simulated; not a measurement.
{"material": "NaNbO₃/Sr₀.₅Pb₀.₅Hf₀.₅Ti₀.₅O₃ on SrTiO₃(001)", "family": "junctions of perovskite oxides", "design": {"substrate": "SrTiO3", "face": "001", "first": "NaNbO3", "second": "Sr0.5Pb0.5Hf0.5Ti0.5O3"}, "junction": "NaNbO₃/Sr₀.₅Pb₀.₅Hf₀.₅Ti₀.₅O₃ on SrTiO₃(001)", "structure": "perovskite", "substrate": "SrTiO₃", "face": "(001)", "method": {"program": "dft", "version": "0.2.0 for most permittivities and relaxations of superlattices", "settings": "PAW at 520 eV. Each layer is relaxed in r²SCAN as a strained bulk crystal. Its band edges are those of a dielectric-dependent hybrid, which is PBE0 with its share of exact exchange set once to the inverse of the layer's electronic permittivity in r²SCAN. r²SCAN adds the shifts from a finer k-mesh and from spin–orbit coupling. The potentials at the atoms of an r²SCAN superlattice line up the two layers, whose middles are held while the interfaces relax, and the barriers are the mean of its two interfaces'."}, "check_against_measurements": {"summary": "The barrier for holes was compared with five measured junctions (Schafranek et al., 2011; Treske et al., 2015; Baniecki et al., 2017; Kim et al., 2019; Hoffmann et al., 2026), which are too few for a verdict. Two of the five are photoemission values that their authors think 0.3 and 0.4 eV too small, and two more junctions were left out since laboratories disagree. Its mean error was 0.58 eV in a value, more than the measured values' mean size of 0.34 eV, and 0.43 eV in a change between two junctions, which beats predicting no change (0.73 eV) only through one of the five. Two barriers calculated as 1.1 eV were measured as 0.16 and 0.30 eV, and one calculated as −0.54 eV as 0.15 eV. HSE06, which hadn't been chosen beforehand, did better on the same five, with 0.37 eV in a value and 0.16 eV in a change. The barrier for electrons did worse than predicting no change, with a mean error of 1.2 eV on six junctions, whose values were derived from valence offsets and gaps, or from tunnelling fits that their authors call underestimates (Kim et al., 2017 and 2019; Cho et al., 2021). Alloys and the gaps are unchecked.", "properties": {"barrier for holes": {"bar": "missed, with too few cases, an error in a change of 0.43 eV, against a bar of 0.35 and 0.73 for predicting no change, and an error in a value of 0.58 eV, against a bar of 0.17", "least_change_taken_as_resolved": "0.75 eV"}}, "failed": {"barrier for electrons": "an error in a change of 0.83 eV, against a bar of 0.13 and 0.27 for predicting no change"}}, "warnings": "An alloy is one small ordered cell, the interfaces are undoped, and the atoms don't vibrate. Whether a layer could be grown, or would relax its strain, separate or take another structure, is untested. Each bulk layer keeps a centre of inversion, so a ferroelectric is calculated unpolarised. The superlattice's free planes can polarise. In five junctions with a titanate, barring their moves in the plane changed the r²SCAN line-up by up to 0.05 eV. Relaxed in the DFT code's r²SCAN, eleven alloys' lattice constants lay from 0.1% below to 0.8% above the interpolated ones, so an alloy's strains can be out by that much. Two B cations in equal amounts are in rock-salt order, whose gap may be far from a random alloy's. The layers share an AO plane at one interface and a BO₂ plane at the other, and the barriers are the mean of the two. Those planes leave no charge even where the cations' valences differ, so any electron gas is left out.", "definitions": "The barrier for electrons is the second layer's conduction edge less the first's, and that for holes is the first's valence edge less the second's. Of the four methods, the last is the result, and the only one that the check against measurements speaks of. The substrate only sets the lattice in the plane. Strain is positive under tension, against a lattice that in an alloy is interpolated linearly between calculated ones.", "barriers_from_the_first_layer_into_the_second_eV": {"r²SCAN": {"electrons": 0.867, "holes": -0.911}, "HSE06": {"electrons": 1.104, "holes": -1.203}, "dielectric-dependent hybrid": {"electrons": 1.029, "holes": -1.13}, "that hybrid with spin–orbit coupling": {"electrons": 1.012, "holes": -1.138}}, "calculated_alignment": "staggered (type II)", "layers": [{"material": "NaNbO₃", "is_an_ordered_model_of_an_alloy": false, "strains_along_the_cell_vectors_in_the_plane_percent": [0.58, 0.58], "principal_strains_in_the_plane_percent": [0.58, 0.58], "strain_along_the_growth_percent": -0.08, "mean_bonds_A": {"Nb–O": 1.987}, "mean_B_O_B_angles_degrees": {"in the plane": 157.9, "across the plane": 157.0}, "electronic_permittivity_r2scan": 5.57, "share_of_exact_exchange": 0.179, "orbitals_of_the_edges_r2scan": {"valence": {"O 2p": 0.995}, "conduction": {"O 2p": 0.017, "Nb 4d": 0.983}}, "gap_eV": {"r²SCAN": 2.445, "HSE06": 3.356, "dielectric-dependent hybrid": 3.496, "that hybrid with spin–orbit coupling": 3.481}, "structure_before_relaxing_A": {"symbols": ["O", "O", "O", "O", "O", "O", "O", "O", "O", "O", "O", "O", "Nb", "Nb", "Nb", "Nb", "Na", "Na", "Na", "Na"], "cell": [[5.524, 0.0, 0.0], [0.0, 5.524, 0.0], [0.0, 0.0, 7.739973]], "positions": [[1.2429, 1.5191, -0.193496], [4.0049, 1.2429, 0.193496], [1.5191, 4.2811, -0.193496], [4.2811, 4.0049, 0.193496], [0.276205, 0.0, 1.934993], [2.485795, 2.762, 1.934993], [1.2429, 1.5191, 4.063482], [4.0049, 1.2429, 3.67649], [1.5191, 4.2811, 4.063482], [4.2811, 4.0049, 3.67649], [-0.276205, 0.0, 5.804979], [3.038205, 2.762, 5.804979], [0.0, 0.0, 0.0], [2.762, 2.762, 0.0], [0.0, 0.0, 3.869986], [2.762, 2.762, 3.869986], [2.762, 0.0, 1.934993], [0.0, 2.762, 1.934993], [2.762, 0.0, 5.804979], [0.0, 2.762, 5.804979]]}, "structure_after_relaxing_A": {"symbols": ["O", "O", "O", "O", "O", "O", "O", "O", "O", "O", "O", "O", "Nb", "Nb", "Nb", "Nb", "Na", "Na", "Na", "Na"], "cell": [[5.524, 0.0, 0.0], [0.0, 5.524, 0.0], [0.0, 0.0, 7.760897]], "positions": [[1.195829, 1.563881, 7.481684], [3.957829, 1.198119, 0.279214], [1.566171, 4.325881, 7.481684], [4.328171, 3.960119, 0.279214], [0.389009, 0.071284, 1.940224], [2.372991, 2.833284, 1.940224], [1.195829, 1.563881, 4.159662], [3.957829, 1.198119, 3.601235], [1.566171, 4.325881, 4.159662], [4.328171, 3.960119, 3.601235], [5.134991, -0.071284, 5.820673], [3.151009, 2.690716, 5.820673], [0.0, 0.0, 0.0], [2.762, 2.762, 0.0], [0.0, 0.0, 3.880449], [2.762, 2.762, 3.880449], [2.787286, -0.127807, 1.940224], [-0.025286, 2.634193, 1.940224], [2.736714, 0.127807, 5.820673], [0.025286, 2.889807, 5.820673]]}}, {"material": "Sr₀.₅Pb₀.₅Hf₀.₅Ti₀.₅O₃", "is_an_ordered_model_of_an_alloy": true, "strains_along_the_cell_vectors_in_the_plane_percent": [-2.57, -2.57], "principal_strains_in_the_plane_percent": [-2.57, -2.57], "strain_along_the_growth_percent": 2.64, "mean_bonds_A": {"Hf–O": 2.064, "Ti–O": 1.958}, "mean_B_O_B_angles_degrees": {"in the plane": 158.6, "across the plane": 180.0}, "electronic_permittivity_r2scan": 5.65, "share_of_exact_exchange": 0.177, "orbitals_of_the_edges_r2scan": {"valence": {"O 2p": 0.742, "Pb 6s": 0.254}, "conduction": {"O 2p": 0.029, "Hf 5d": 0.198, "Ti 3d": 0.758, "Pb 6p": 0.014}}, "gap_eV": {"r²SCAN": 2.401, "HSE06": 3.257, "dielectric-dependent hybrid": 3.395, "that hybrid with spin–orbit coupling": 3.354}, "structure_before_relaxing_A": {"symbols": ["O", "O", "O", "O", "O", "O", "O", "O", "O", "O", "O", "O", "Hf", "Ti", "Ti", "Hf", "Sr", "Pb", "Sr", "Pb"], "cell": [[5.524, 0.0, 0.0], [0.0, 5.524, 0.0], [0.0, 0.0, 8.145502]], "positions": [[1.2429, 1.5191, -0.203627], [4.0049, 1.2429, 0.203627], [1.5191, 4.2811, -0.203627], [4.2811, 4.0049, 0.203627], [0.276214, 0.0, 2.036375], [2.485786, 2.762, 2.036375], [1.5191, 1.2429, 4.276378], [4.2811, 1.5191, 3.869124], [1.2429, 4.0049, 4.276378], [4.0049, 4.2811, 3.869124], [-0.276214, 0.0, 6.109126], [3.038214, 2.762, 6.109126], [0.0, 0.0, 0.0], [2.762, 2.762, 0.0], [0.0, 0.0, 4.072751], [2.762, 2.762, 4.072751], [2.762, 0.0, 2.036375], [0.0, 2.762, 2.036375], [2.762, 0.0, 6.109126], [0.0, 2.762, 6.109126]]}, "structure_after_relaxing_A": {"symbols": ["O", "O", "O", "O", "O", "O", "O", "O", "O", "O", "O", "O", "Hf", "Ti", "Ti", "Hf", "Sr", "Pb", "Sr", "Pb"], "cell": [[5.524, 0.0, 0.0], [0.0, 5.524, 0.0], [-0.000401, -5.2e-05, 8.230517]], "positions": [[1.17476, 1.672047, 8.231044], [3.827953, 1.147862, 6e-05], [1.695646, 4.376086, 8.230457], [4.348838, 3.8519, -0.000527], [-0.000334, -0.000586, 2.099509], [2.76189, 2.762418, 2.015672], [1.613735, 1.066088, 4.114673], [4.4337, 1.586593, 4.115199], [1.089898, 3.937355, 4.115317], [3.909864, 4.45786, 4.115843], [5.523933, 0.000534, 6.131007], [2.761708, 2.76153, 6.214844], [0.0, 0.0, 0.0], [2.762, 2.762, 0.0], [-0.000201, -2.6e-05, 4.115258], [2.761799, 2.761974, 4.115258], [2.761909, -1.6e-05, 2.057845], [-0.000326, 2.762449, 2.057495], [2.76169, -3.7e-05, 6.172671], [-7.5e-05, 2.761499, 6.173022]]}}], "superlattice": {"thicknesses_A": {"NaNbO₃": 21.3, "Sr₀.₅Pb₀.₅Hf₀.₅Ti₀.₅O₃": 26.7}, "atoms_held": [1, 3, 6, 8, 11, 14, 17, 20, 23, 26, 29, 31, 34, 36, 39, 42, 45, 48, 51, 53, 56, 59, 63, 66, 70, 73, 76, 79, 82, 85, 89, 92, 95, 98, 102, 105, 108, 111, 115, 118], "structure_before_relaxing_A": {"symbols": ["O", "O", "O", "O", "O", "O", "O", "O", "O", "O", "O", "O", "O", "O", "O", "O", "O", "O", "O", "O", "O", "O", "O", "O", "O", "O", "O", "O", "O", "O", "O", "O", "O", "Nb", "Nb", "Nb", "Nb", "Nb", "Nb", "Nb", "Nb", "Nb", "Nb", "Nb", "Na", "Na", "Na", "Na", "Na", "Na", "Na", "Na", "Na", "Na", "Na", "O", "O", "O", "O", "O", "O", "O", "O", "O", "O", "O", "O", "O", "O", "O", "O", "O", "O", "O", "O", "O", "O", "O", "O", "O", "O", "O", "O", "O", "O", "O", "O", "O", "O", "O", "O", "O", "O", "O", "Hf", "Hf", "Hf", "Ti", "Ti", "Ti", "Ti", "Ti", "Ti", "Ti", "Hf", "Hf", "Hf", "Sr", "Sr", "Sr", "Pb", "Pb", "Pb", "Sr", "Sr", "Sr", "Sr", "Pb", "Pb", "Pb"], "cell": [[5.524, 0.0, 0.0], [0.0, 5.524, 0.0], [-0.001303, -0.000169, 48.091647]], "positions": [[1.194526, 1.563712, 47.812434], [1.195829, 1.563881, 7.481684], [1.195829, 1.563881, 15.242581], [3.957829, 1.198119, 8.040111], [3.957829, 1.198119, 15.801008], [1.564868, 4.325712, 47.812434], [1.566171, 4.325881, 7.481684], [1.566171, 4.325881, 15.242581], [4.328171, 3.960119, 8.040111], [4.328171, 3.960119, 15.801008], [0.389009, 0.071284, 1.940224], [0.389009, 0.071284, 9.701121], [0.389009, 0.071284, 17.462018], [2.372991, 2.833284, 1.940224], [2.372991, 2.833284, 9.701121], [2.372991, 2.833284, 17.462018], [1.195829, 1.563881, 4.159662], [1.195829, 1.563881, 11.920559], [1.195829, 1.563881, 19.681456], [3.957829, 1.198119, 3.601235], [3.957829, 1.198119, 11.362132], [3.957829, 1.198119, 19.123029], [1.566171, 4.325881, 4.159662], [1.566171, 4.325881, 11.920559], [1.566171, 4.325881, 19.681456], [4.328171, 3.960119, 3.601235], [4.328171, 3.960119, 11.362132], [4.328171, 3.960119, 19.123029], [5.134991, 5.452716, 5.820673], [5.134991, 5.452716, 13.58157], [3.151009, 2.690716, 5.820673], [3.151009, 2.690716, 13.58157], [3.151009, 2.690716, 21.342467], [0.0, 0.0, -0.0], [0.0, 0.0, 7.760897], [0.0, 0.0, 15.521794], [2.762, 2.762, 7.760897], [2.762, 2.762, 15.521794], [0.0, 0.0, 3.880449], [0.0, 0.0, 11.641346], [0.0, 0.0, 19.402243], [2.762, 2.762, 3.880449], [2.762, 2.762, 11.641346], [2.762, 2.762, 19.402243], [2.787286, 5.396193, 1.940224], [2.787286, 5.396193, 9.701121], [2.787286, 5.396193, 17.462018], [5.498714, 2.634193, 1.940224], [5.498714, 2.634193, 9.701121], [5.498714, 2.634193, 17.462018], [2.736714, 0.127807, 5.820673], [2.736714, 0.127807, 13.58157], [0.025286, 2.889807, 5.820673], [0.025286, 2.889807, 13.58157], [0.025286, 2.889807, 21.342467], [1.175061, 1.672086, 23.400623], [1.17466, 1.672034, 31.63114], [1.174259, 1.671982, 39.861657], [3.827853, 1.147849, 23.400156], [3.827452, 1.147797, 31.630673], [3.827051, 1.147745, 39.86119], [3.827953, 1.147862, 6e-05], [1.695947, 4.376125, 23.400036], [1.695546, 4.376073, 31.630553], [1.695145, 4.376021, 39.86107], [4.348738, 3.851887, 23.399569], [4.348337, 3.851835, 31.630086], [4.347936, 3.851783, 39.860603], [4.347535, 3.851731, 48.09112], [-0.000434, 5.523401, 25.499605], [-0.000835, 5.523349, 33.730122], [5.522764, 5.523297, 41.960639], [2.76179, 2.762405, 25.415768], [2.761389, 2.762353, 33.646285], [2.760988, 2.762301, 41.876802], [1.613635, 1.066075, 27.514769], [1.613234, 1.066023, 35.745286], [1.612833, 1.065971, 43.975803], [4.4336, 1.58658, 27.515295], [4.433199, 1.586528, 35.745812], [4.432798, 1.586476, 43.976329], [1.089798, 3.937342, 27.515413], [1.089397, 3.93729, 35.74593], [1.088996, 3.937238, 43.976447], [3.909764, 4.457847, 27.515939], [3.909363, 4.457795, 35.746456], [3.908962, 4.457743, 43.976973], [0.000234, 0.000573, 21.300586], [-0.000167, 0.000521, 29.531103], [-0.000568, 0.000469, 37.76162], [-0.000969, 0.000417, 45.992137], [2.761608, 2.761517, 29.61494], [2.761207, 2.761465, 37.845457], [2.760806, 2.761413, 46.075974], [-0.0001, -1.3e-05, 23.400096], [-0.000501, -6.5e-05, 31.630613], [-0.000902, -0.000117, 39.86113], [2.7619, 2.761987, 23.400096], [2.761499, 2.761935, 31.630613], [2.761098, 2.761883, 39.86113], [2.762, 2.762, 0.0], [-0.000301, -3.9e-05, 27.515354], [-0.000702, -9.1e-05, 35.745871], [-0.001103, -0.000143, 43.976388], [2.761699, 2.761961, 27.515354], [2.761298, 2.761909, 35.745871], [2.760897, 2.761857, 43.976388], [2.761809, -2.9e-05, 25.457941], [2.761408, -8.1e-05, 33.688458], [2.761007, -0.000133, 41.918975], [-0.000426, 2.762436, 25.457591], [-0.000827, 2.762384, 33.688108], [5.522772, 2.762332, 41.918625], [2.761991, 2e-06, 21.34225], [2.76159, -5e-05, 29.572767], [2.761189, -0.000102, 37.803284], [2.760788, -0.000154, 46.033801], [-0.000175, 2.761486, 29.573118], [-0.000576, 2.761434, 37.803635], [-0.000977, 2.761382, 46.034152]]}, "structure_after_relaxing_A": {"symbols": ["O", "O", "O", "O", "O", "O", "O", "O", "O", "O", "O", "O", "O", "O", "O", "O", "O", "O", "O", "O", "O", "O", "O", "O", "O", "O", "O", "O", "O", "O", "O", "O", "O", "Nb", "Nb", "Nb", "Nb", "Nb", "Nb", "Nb", "Nb", "Nb", "Nb", "Nb", "Na", "Na", "Na", "Na", "Na", "Na", "Na", "Na", "Na", "Na", "Na", "O", "O", "O", "O", "O", "O", "O", "O", "O", "O", "O", "O", "O", "O", "O", "O", "O", "O", "O", "O", "O", "O", "O", "O", "O", "O", "O", "O", "O", "O", "O", "O", "O", "O", "O", "O", "O", "O", "O", "Hf", "Hf", "Hf", "Ti", "Ti", "Ti", "Ti", "Ti", "Ti", "Ti", "Hf", "Hf", "Hf", "Sr", "Sr", "Sr", "Pb", "Pb", "Pb", "Sr", "Sr", "Sr", "Sr", "Pb", "Pb", "Pb"], "cell": [[5.524, 0.0, 0.0], [0.0, 5.524, 0.0], [-0.001303, -0.000169, 48.091647]], "positions": [[1.294737, 1.490695, 47.881991], [1.195829, 1.563881, 7.481684], [1.141786, 1.598168, 15.226238], [3.957829, 1.198119, 8.040111], [3.889874, 1.135904, 15.765285], [1.573859, 4.2728, 47.89944], [1.566171, 4.325881, 7.481684], [1.565593, 4.348338, 15.289307], [4.328171, 3.960119, 8.040111], [4.343198, 3.921549, 15.808828], [0.292624, 0.023549, 1.922293], [0.389009, 0.071284, 9.701121], [0.325808, 0.163135, 17.459798], [2.494604, 2.763636, 1.916468], [2.372991, 2.833284, 9.701121], [2.405127, 2.764537, 17.465002], [1.140389, 1.579805, 4.11279], [1.195829, 1.563881, 11.920559], [1.168901, 1.619015, 19.718125], [3.889449, 1.102581, 3.64046], [3.957829, 1.198119, 11.362132], [3.906456, 1.143191, 19.280001], [1.622305, 4.346918, 4.108324], [1.566171, 4.325881, 11.920559], [1.661974, 4.430951, 19.516274], [4.408906, 3.867258, 3.636262], [4.328171, 3.960119, 11.362132], [4.390922, 3.91441, 19.119693], [5.150374, 5.421594, 5.818386], [5.134991, 5.452716, 13.58157], [3.12463, 2.664557, 5.815215], [3.151009, 2.690716, 13.58157], [3.013995, 2.852253, 21.363828], [-0.049741, 0.001102, 0.010252], [0.0, 0.0, 7.760897], [0.109201, 0.033947, 15.484135], [2.762, 2.762, 7.760897], [2.888081, 2.738419, 15.559775], [-0.045277, 0.134243, 3.895017], [0.0, -0.0, 11.641346], [-0.095007, -0.053391, 19.370319], [2.804506, 2.902243, 3.856027], [2.762, 2.762, 11.641346], [2.651284, 2.769931, 19.463267], [2.68325, 5.591708, 1.852144], [2.787286, 5.396193, 9.701121], [2.756895, 5.399553, 17.458617], [5.555477, 2.769725, 1.860936], [5.498714, 2.634193, 9.701121], [5.5496, 2.627674, 17.445442], [2.721371, 0.193771, 5.808585], [2.736714, 0.127807, 13.58157], [0.038498, 2.948522, 5.810563], [0.025286, 2.889807, 13.58157], [-0.089297, 2.831829, 21.533484], [1.215364, 1.640766, 23.171917], [1.17466, 1.672034, 31.63114], [1.167448, 1.679526, 39.853657], [3.847914, 1.198124, 23.482084], [3.827452, 1.147797, 31.630673], [3.826259, 1.154907, 39.876883], [4.005693, 1.206591, 0.063276], [1.646457, 4.351575, 23.393526], [1.695546, 4.376073, 31.630553], [1.693599, 4.383563, 39.854466], [4.281295, 3.918413, 23.578512], [4.348337, 3.851835, 31.630086], [4.341003, 3.860599, 39.879995], [4.324619, 3.956527, 48.172894], [0.09821, 5.581293, 25.511736], [-0.000835, 5.523349, 33.730122], [5.561163, 5.527938, 41.970126], [2.613827, 2.704179, 25.420633], [2.761389, 2.762353, 33.646285], [2.71499, 2.763266, 41.883675], [1.622009, 1.045929, 27.584051], [1.613234, 1.066023, 35.745286], [1.594282, 1.085934, 44.037208], [4.422419, 1.565221, 27.497014], [4.433199, 1.586528, 35.745812], [4.43351, 1.600212, 43.937816], [1.082266, 3.918266, 27.525333], [1.089397, 3.93729, 35.74593], [1.092318, 3.962358, 44.039054], [3.921159, 4.430856, 27.459025], [3.909363, 4.457795, 35.746456], [3.901561, 4.473928, 43.934812], [-0.198851, -0.155246, 21.335879], [-0.02812, -0.032058, 29.533077], [-0.000568, 0.000469, 37.76162], [-0.122546, -0.025353, 46.034628], [2.776709, 2.777545, 29.615059], [2.761207, 2.761465, 37.845457], [2.93658, 2.762781, 46.07052], [-0.016146, 0.025749, 23.421034], [-0.000501, -6.5e-05, 31.630613], [-0.002201, 0.004596, 39.863], [2.756173, 2.786796, 23.439191], [2.761499, 2.761935, 31.630613], [2.75508, 2.76781, 39.870217], [2.681577, 2.791415, 0.024444], [0.017406, 0.002075, 27.51462], [-0.000702, -9.1e-05, 35.745871], [-0.024667, 0.009877, 43.977462], [2.760113, 2.751199, 27.523231], [2.761298, 2.761909, 35.745871], [2.750659, 2.772869, 43.995835], [2.76903, -0.010951, 25.464697], [2.761408, -8.1e-05, 33.688458], [2.747723, 0.016279, 41.926648], [0.029273, 2.764401, 25.44536], [-0.000827, 2.762384, 33.688108], [5.530797, 2.773653, 41.926641], [2.696667, 0.099134, 21.483248], [2.778597, -0.014922, 29.577794], [2.761189, -0.000102, 37.803284], [2.733294, 0.02727, 46.057248], [-0.003688, 2.772414, 29.571493], [-0.000576, 2.761434, 37.803635], [-0.072001, 2.785659, 46.049066]]}}, "run_times": ["r²SCAN relaxation of a strained layer in the DFT code, 4 runs (20 atoms): 51 to 103 s each on 16 vCPUs (AMD EPYC, Intel Xeon).", "r²SCAN bands and permittivity of a strained layer in the DFT code, 2 runs (20 atoms): 47 to 109 s each on 16 vCPUs (AMD EPYC).", "r²SCAN, HSE06, dielectric-dependent hybrid and spin–orbit levels of a strained layer in the DFT code, 2 runs (20 atoms): 86 to 213 s each on 16 vCPUs (AMD EPYC).", "r²SCAN relaxation of the superlattice (120 atoms): 322 s on 16 vCPUs (AMD EPYC)."]}